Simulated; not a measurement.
{"formula": "TeO3", "space_group": "R-3c", "property": "shifts of the vibrations at Γ with pressure", "method": {"name": "harmonic modes at Γ, from force constants by perturbation theory in r²SCAN, in cells with 2% less and more volume, with the shape and atoms relaxed", "program": "The DFT code, with our own scripts for the modes and their slopes", "known_error": "In our tests on 14 insulators without moments, half of 62 measured slopes, all under 10 cm⁻¹ per GPa, were met within 0.4, and nine in ten within 1.1."}, "notes": ["A Grüneisen parameter is −d ln ν/d ln V, and a slope is that times the frequency over the bulk modulus, both at zero pressure and 0 K.", "Polar modes are taken at their transverse frequencies.", "In our tests, two codes' Grüneisen parameters differed by up to 0.15 for lines above 170 cm⁻¹, and mostly by up to 0.4 for those from 90 to 150, and none under 90 was compared.", "The values leave out spin–orbit coupling.", "The remaining notes are on the crystal's structure and ground state.", "The gap in r²SCAN is typically 20 to 30% too narrow, by our tests."], "values": {"highest_mode_slope_cm-1_per_GPa": 4.0, "highest_mode_gruneisen_parameter": 0.5, "least_gruneisen_parameter_of_modes_from_50_cm-1": 0.19, "modes": [{"frequency_cm-1": 252, "symmetry": "A2u", "allowed_in": "infrared", "gruneisen_parameter": 0.69, "slope_cm-1_per_GPa": 1.7, "kinetic_energy_and_motion": "O 79%, Te 21%"}, {"frequency_cm-1": 254, "symmetry": "Eg", "allowed_in": "Raman", "gruneisen_parameter": 2.41, "slope_cm-1_per_GPa": 5.9, "kinetic_energy_and_motion": "O 100%"}, {"frequency_cm-1": 268, "symmetry": "Eu", "allowed_in": "infrared", "gruneisen_parameter": 0.19, "slope_cm-1_per_GPa": 0.5, "kinetic_energy_and_motion": "Te 70%, O 30%"}, {"frequency_cm-1": 334, "symmetry": "A1g", "allowed_in": "Raman", "gruneisen_parameter": 2.19, "slope_cm-1_per_GPa": 7.0, "kinetic_energy_and_motion": "O 100%"}, {"frequency_cm-1": 431, "symmetry": "Eu", "allowed_in": "infrared", "gruneisen_parameter": 1.28, "slope_cm-1_per_GPa": 5.3, "kinetic_energy_and_motion": "O 60%, Te 40%"}, {"frequency_cm-1": 477, "symmetry": "Eg", "allowed_in": "Raman", "gruneisen_parameter": 1.06, "slope_cm-1_per_GPa": 4.8, "kinetic_energy_and_motion": "O 100%"}, {"frequency_cm-1": 642, "symmetry": "Eg", "allowed_in": "Raman", "gruneisen_parameter": 0.88, "slope_cm-1_per_GPa": 5.4, "kinetic_energy_and_motion": "O 100%; stretches Te–O"}, {"frequency_cm-1": 723, "symmetry": "A2u", "allowed_in": "infrared", "gruneisen_parameter": 0.78, "slope_cm-1_per_GPa": 5.4, "kinetic_energy_and_motion": "O 93%; stretches Te–O"}, {"frequency_cm-1": 762, "symmetry": "Eu", "allowed_in": "infrared", "gruneisen_parameter": 0.73, "slope_cm-1_per_GPa": 5.3, "kinetic_energy_and_motion": "O 95%; stretches Te–O"}, {"frequency_cm-1": 847, "symmetry": "A2g", "allowed_in": "neither Raman nor infrared", "gruneisen_parameter": 0.5, "slope_cm-1_per_GPa": 4.0, "kinetic_energy_and_motion": "O 100%; stretches Te–O"}], "other_modes_as_cm-1_and_gruneisen_parameter": [[227, 0.41], [318, 0.44], [408, 1.3], [437, 1.57]], "bulk_modulus_GPa": 104, "percent_change_of_axes_for_1_percent_of_volume": {"a": 0.47, "c": 0.06}}, "structure": {"cell": {"a": 4.945, "c": 13.079}, "sites": [["Te", "6b", 0, 0, 0], ["O", "18e", 0.3644, 0, 0.25]], "relaxed_in": "r²SCAN", "starting_structure": "a measured one from the Crystallography Open Database"}, "ground_state": {"method": "r²SCAN", "program": "dft", "energy_above_hull_meV_per_atom": 0, "magnetic_order": "none"}, "notes_on_the_results": {"notes": ["A separate calculation of its harmonic spectrum, by frozen waves, found no imaginary mode at its own wavevectors."]}, "run_times": {"this_property": ["r²SCAN relaxation in a fixed cell, 5 runs (8 atoms, 432 k-points): from 5 s (1 step) to 17 s (3 steps) on 4 vCPUs (AMD EPYC), summing to 54 s.", "r²SCAN DFPT Γ-point phonons with their ground state, 3 runs (8 atoms, 196 k-points): 29 to 61 s each on 16 vCPUs (AMD EPYC), summing to 2.0 min.", "Together these used 36 vCPU-minutes."]}}